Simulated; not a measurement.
{"formula": "Sc4GaSnN2", "space_group": "P-6m2", "property": "plasma frequency and Fermi velocity", "method": {"name": "r²SCAN", "program": "The DFT code and BoltzTraP2 26.3.1", "known_error": "In our tests on 28 metals, its plasma frequencies missed the measured ones by 13% in the median and were mostly too high, most of all in the magnets Fe and FeSn, at 1.7 and 2.6 times the measured."}, "notes": ["BoltzTraP2 interpolated the bands from 320 irreducible k-points. The sums over the Fermi surface are at 300 K, without spin–orbit coupling. The plasma frequency is Drude's, unscreened. All electrons are taken to have one mean free path λ, which isn't calculated. Correlations that make electrons heavier are left out."], "values": {"plasma_frequency_eV": 3.89, "rms_fermi_velocity_1e5_m_per_s": 4.67, "resistivity_times_mean_free_path_1e-16_ohm_m2": 15.9, "lowest_plasma_frequency_eV": 1.68, "highest_plasma_frequency_eV": 4.62, "resistivity_times_mean_free_path_along_best_axis_1e-16_ohm_m2": 11.6, "resistivity_times_mean_free_path_along_worst_axis_1e-16_ohm_m2": 63.4}, "structure": {"cell": {"a": 3.26, "c": 14.197}, "sites": [["Sc", "2g", 0, 0, 0.3285], ["Sc", "2h", "1/3", "2/3", 0.1587], ["Ga", "1a", 0, 0, 0], ["Sn", "1d", "1/3", "2/3", 0.5], ["N", "2i", "2/3", "1/3", 0.246]], "relaxed_in": "r²SCAN", "starting_structure": "a calculated one from the Open Quantum Materials Database"}, "ground_state": {"method": "r²SCAN", "program": "dft", "energy_above_hull_meV_per_atom": 72, "magnetic_order": "none"}, "notes_on_the_results": {"notes": ["The plasma frequency is 4.62 eV in the ab plane and 1.68 along c, with a root mean square of 3.89. On their own k-mesh, these sums have 0.43 states per eV and atom at the Fermi level.", "The resistivity times λ is 11.6 × 10⁻¹⁶ Ω m² in the ab plane and 63.4 along c, with a harmonic mean of 15.9."]}, "run_times": {"this_property": ["r²SCAN single point with band energies, 2 runs (8 atoms, 432 k-points): 17 s (bands at 72 k-points) and 27 s (bands at 132 k-points) on 4 vCPUs (AMD EPYC).", "r²SCAN single point with band energies, 3 runs (8 atoms, 432 k-points, bands at 320 k-points): 13 to 19 s each on 16 vCPUs (AMD EPYC), summing to 47 s.", "BoltzTraP2, band interpolation and Boltzmann transport, 3 runs (8 atoms, 5 bands): from 4 s (132 irreducible k-points) to 5 s (320 irreducible k-points) on 4 vCPUs (Intel Xeon), summing to 14 s.", "Together these used 16 vCPU-minutes."]}}